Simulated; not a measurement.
{"formula": "CdCN2", "space_group": "R-3m", "property": "point defect", "of": {"defect": "Co on Cd's site"}, "method": {"name": "r²SCAN supercell at one k-point, searched from several starting structures in PBEsol, relaxed in VASP, given its energies by single points in our DFT code, corrected for its size, and set against HSE06's band edges", "program": "VASP 6.6.1 for the supercells' structures, with our DFT code for their energies, our DFT code for the band edges and the permittivity, and pydefect 0.10.1 for the correction", "known_error": "Twenty-nine levels of Ti to Cu, nearly all in tetrahedral semiconductors, were 0.2 eV from measured ones on average, but both in gaps of over 3.5 eV were 0.8 too high; formation energies were 0.5 eV off for Schottky and Frenkel pairs, nearly all in halides, and a like calculation of neutral oxygen vacancies was 0.8 eV off. All those tests but the oxygen vacancies' had VASP's energies for the supercells, and not our DFT code's. The cells weren't relaxed again in our DFT code, which would usually change the energies only slightly. A capture's relaxation and emission peak are more sensitive to that."}, "notes": ["Charges from +3 to −1 were calculated, in a supercell of 64 atoms whose images lie 9.5 Å apart. There, at one mean-value k-point, away from Γ, VASP relaxed 20 defect structures with PBEsol, and then, with r²SCAN, the best at each charge that the defect held. A relaxation stops, often at its first step in the second functional, once it is predicted to gain under 4 meV more in the first or 8 meV in the second, and that gain is counted. One that runs out of steps may have up to 50 meV left. The size correction (after Kumagai and Oba) uses a static permittivity of 8.1 to 16.9 by axis.", "Where Co has a partly filled d or f shell, its levels are less sure, since r²SCAN misplaces such a shell.", "Places off the site weren't searched at a charge of +1, and so small an ion may lie lower at one. Only the nearest neighbours are listed, so longer bonds may be left out. HSE06 often makes so wide a gap too narrow, by a few tenths of an eV or, in the widest, by over 2 eV, so levels may lie further from one edge or both than is given, and one just inside the true gap may be missed. The edges' error also passes into the formation energies of charged states, and of those with a shallow or localised carrier.", "The remaining notes are on the crystal's structure and ground state.", "The gap in r²SCAN is typically 20 to 30% too narrow, by our tests."], "caution": "Some of these results are doubtful; see the notes after them.", "values": {"host_band_gap_eV": 3.63, "stable_charges": [1, 0, -1], "transition_levels": [{"charges": "+1/0", "above_valence_band_eV": 0.88, "below_conduction_band_eV": 2.75}, {"charges": "0/-1", "above_valence_band_eV": 2.9, "below_conduction_band_eV": 0.73}], "formation_energy_with_fermi_level_at_valence_band_top_eV": {"+1": -0.06, "0": 0.82, "-1": 3.72}, "formation_energy_with_fermi_level_in_mid_gap_eV": 0.82, "growth_for_these_energies": {"chemical_potentials_from_elements_at_0_K_eV": {"Co": 0.0, "Cd": 0.0}, "in_equilibrium_with": ["elemental C", "elemental Cd", "elemental Co"]}, "unpaired_electrons": {"+1": 0, "0": 3, "-1": 2}, "capture_of_a_carrier": {"charge_before": -1, "captures": "hole", "zero_phonon_line_eV": 2.9, "relaxation_energy_eV": 0.47, "mean_phonon_energy_meV": 117, "huang_rhys_factor": null, "classical_barrier_to_nonradiative_capture_eV": null, "emission_peak_if_radiative_eV": 2.42, "emission_width_at_300_K_eV": 0.56}}, "structure": {"cell": {"a": 3.547, "c": 14.549}, "sites": [["Cd", "3a", 0, 0, 0], ["C", "3b", 0, 0, 0.5], ["N", "6c", 0, 0, 0.4156]], "relaxed_in": "r²SCAN", "starting_structure": "a measured one from the Crystallography Open Database"}, "ground_state": {"method": "r²SCAN", "program": "our DFT code", "energy_above_hull_meV_per_atom": 0, "magnetic_order": "none"}, "notes_on_the_results": {"notes": ["Aligned by the mean electrostatic potential, HSE06's valence-band top lies 0.48 eV below r²SCAN's, and its conduction-band bottom 0.36 eV above r²SCAN's, whose gap is 2.79 eV with the supercell's settings. Unless it is said below, a deep level stays put while those edges move, so its depth changes by that edge's shift.", "The formation energies and levels are from single points in our DFT code with r²SCAN, at the same k-point, on the structures that VASP relaxed: the perfect cell's and the defect's at charges of +1, 0 and −1. The elements' energies are our DFT code's too, as the chemical potentials are. The structures, the spins, the orbitals that decide which states count and the relaxation that follows a capture are VASP's. So are r²SCAN's own gap and band edges above. Any other structure's energy is VASP's, plus the two codes' difference at the nearest of those charges.", "At a charge of +1, it has 6 N at 2.04 Å, where Cd had 6 N at 2.37 Å. At a charge of 0, with three unpaired electrons and 91% of the atoms' spin on one Co, it has 6 N at 2.21 Å, where Cd had 6 N at 2.37 Å. At a charge of −1, with two unpaired electrons and 94% of the atoms' spin on one Co, it has 6 N at 2.27 Å, where Cd had 6 N at 2.37 Å.", "By these energies the crystal can't form from N₂ at 1000 K and 1 bar (−1.03 eV for N), so the growth that needs the least of that gas is taken, whether or not it is the best.", "At a charge of −1 the defect can capture a hole from the valence-band top, which frees 2.90 eV. The atoms then move, by 1.1 amu^½ Å in mass-weighted distance, and give 0.47 eV to phonons, so the emission peaks at 2.42 eV. Of that relaxation, 0.29 eV is the correction for the cell's size, mostly for the ions' polarisation beyond it. The motion and its forces are only those within the cell. By the forces that set off that motion, the phonons' mean energy is 117 meV. That makes the band 0.55 eV wide at half its height in the cold, and 0.56 eV at 300 K. The classical barrier to capture and the Huang–Rhys factor are too sensitive to the small forces that were left on the initial structure to be given. Any error in HSE06's gap passes into these energies. Stiff modes rule the phonons' mean energy, so a Huang–Rhys factor made from it would be a lower bound. This isn't the light of a transition within Co's own d or f shells, which wasn't calculated. In our tests in GaN, this method's emission peaks were 0.15 to 0.9 eV too low.", "With the Fermi level less than 0.06 eV above the valence-band top its energy is below zero, so it would form until it had pushed the Fermi level back."]}, "run_times": {"this_property": ["Our DFT code, r²SCAN single point, 5 runs: from 4 s (4 atoms, 196 k-points) to 3.9 min (64 atoms, 1 k-point, spin-polarised) on 4 vCPUs, summing to 8.8 min.", "Our DFT code, HSE06 single point with band energies (4 atoms, 196 k-points, bands at 2 k-points): 13 s on 16 vCPUs (AMD EPYC).", "Our DFT code, r²SCAN single point with band energies (4 atoms, 320 k-points, bands at 4 k-points): 4 s on 4 vCPUs (AMD EPYC).", "Our DFT code, r²SCAN DFPT Γ-point phonons, permittivity and Born charges with their ground state (4 atoms, 320 k-points, further k-points of its own for the field's response): 14 s on 4 vCPUs (AMD EPYC).", "pydefect, finite-size charge corrections, 23 runs: 2 to 3 s each on 4 vCPUs, summing to 61 s.", "Its runs, timed or not, include those on the perfect crystal, and any on an element, but not those behind its hull of competing phases."]}}